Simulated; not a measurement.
{"formula": "Cu3NbSeS3", "space_group": "R3m", "property": "piezoelectric response", "method": {"name": "r²SCAN, from the Berry phases and stresses of strained cells, the Born charges and the vibrations at Γ, at 0 K", "program": "dft", "known_error": "In our tests of r²SCAN on three crystals like wurtzite, d₃₃ was 2 to 20% from the measured one, and a soft crystal's coefficients, or those whose electrons' and atoms' parts largely cancel, can be much further off."}, "notes": ["The coefficients are the independent ones of one domain, in Voigt's notation, with x along a and y in the plane of a and b. e is for a held strain, and d for a free crystal. Both change sign in the inverted crystal.", "The remaining notes are on the crystal's structure and ground state.", "r²SCAN puts Cu's and Ag's filled d levels too high, so such a compound's gap is typically 0.6 to 1.1 eV too narrow, and can close."], "structure": {"cell": {"a": 7.885, "c": 9.412}, "sites": [["Cu", "9b", 0.1637, 0.8363, 0], ["Nb", "3a", 0, 0, 0.1705], ["Se", "3a", 0, 0, 0.4296], ["S", "9b", 0.1743, 0.8257, 0.7528]], "relaxed_in": "r²SCAN", "starting_structure": "a calculated one from the Open Quantum Materials Database"}, "values": {"largest_longitudinal_e_C_per_m2": 0.14, "largest_longitudinal_d_pC_per_N": 3.2, "largest_shear_d_pC_per_N": 5.5, "size_of_hydrostatic_d_pC_per_N": 0.6, "largest_longitudinal_g_mV_m_per_N": 53.1, "largest_thickness_coupling_k2_percent": 0.4, "largest_shear_thickness_coupling_k2_percent": 1.1, "largest_clamped_film_e31f_C_per_m2": 0.15, "largest_harvesting_figure_GPa": 0.39, "e_C_per_m2": {"e15": -0.06, "e22": -0.1, "e31": -0.07, "e33": 0.07}, "d_pC_per_N": {"d15": -2.9, "d22": -2.3, "d31": -1.4, "d33": 2.1}, "elastic_constants_GPa": {"C11": 74.2, "C12": 21.1, "C13": 29.5, "C33": 72.3, "C44": 34.5, "C14": 8.8}}, "ground_state": {"method": "r²SCAN", "program": "dft", "energy_above_hull_meV_per_atom": 0, "magnetic_order": "none"}, "notes_on_the_results": {"notes": ["The longitudinal e is largest in size along (x, y, z) = (0.00, 0.94, 0.34), at −0.14 C/m². Of that, +0.08 comes from the electrons with the atoms held, and −0.22 from the atoms' shifts, to which the vibration at 428 cm⁻¹ (67% S and 31% Nb, by kinetic energy) gives −0.24.", "A plate's most nearly longitudinal thickness vibration has a coupling k² of up to 0.4%, with the plate's normal along (x, y, z) = (0.00, 0.95, 0.32). Along it, the static permittivity with the cell held is 6.6, and the stiffness against stretching is 69 GPa. A shear thickness vibration's k² is up to 1.1%, with the normal along a. Its motion is along (x, y, z) = (0.00, 0.84, −0.54), with an e of 0.11 C/m² in size and a stiffness at zero field of 20.8 GPa. The static permittivity along that normal is 6.6.", "In a film that its substrate holds in the plane, the transverse coefficient e₃₁,f, which is the charge on its faces for a stretch in the plane, is up to 0.15 C/m² in size, with the film's normal along (x, y, z) = (0.00, −1.00, 0.05). With that normal, e₃₁,f is −0.15 C/m² for a stretch along (x, y, z) = (1.00, 0.00, 0.00), against −0.03 for one across that. Of the −0.15, +0.08 comes from the electrons with the atoms held, and −0.23 from the atoms' shifts, to which the vibration at 428 cm⁻¹ (67% S and 31% Nb, by kinetic energy) gives −0.29. The harvesting figure e₃₁,f²/ε is up to 0.39 GPa, with the normal along (x, y, z) = (0.00, −1.00, 0.05), where the film's relative permittivity is 6.7.", "In size, the largest longitudinal d is 3.2 pC/N, along (x, y, z) = (0.00, 0.94, 0.33). The largest voltage coefficient g of a plate with electrodes on its faces, which is d over the free crystal's permittivity, both along its normal, is 53.1 mV m/N, along (x, y, z) = (0.00, 0.94, 0.33). The largest shear coefficient of any cut is 5.5 pC/N in size, with the field along a, and the shear in a plane that contains the field. The hydrostatic coefficient, which is the polarisation that an equal pressure on all sides gives, is 0.6 pC/N in size. For a field along the polar axis, in whichever sense gives the larger result, the least of the three principal strain coefficients is −1.4 pC/N."]}, "run_times": {"this_property": ["r²SCAN DFPT Γ-point phonons, permittivity and Born charges with their ground state (8 atoms, 108 k-points, further k-points of its own for the field's response): 32 s on 16 vCPUs (AMD EPYC).", "r²SCAN single point with Berry-phase polarisation, 5 runs (8 atoms, 5×5×5 k-mesh): 11 to 18 s each on 4 vCPUs (AMD EPYC), summing to 82 s.", "Together these used 14 vCPU-minutes."]}}